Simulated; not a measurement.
{"formula": "KAl2(PO4)2(OH)·4H2O", "space_group": "Pba2", "property": "one free layer's structure and bands, and the energy to peel it off the crystal", "method": {"name": "r²SCAN+rVV10", "program": "dft", "known_error": "In our tests its exfoliation energies lay within the wide scatter of measurements for three crystals and 35% under the one measurement for a fourth, the gaps of 11 monolayers were on average a fifth narrower than tunnelling spectra give on a substrate (which itself narrows them), and the ionisation energies of three dichalcogenides were within 0.15 eV of the usual values on a substrate, so that with the narrow gaps their affinities came out 0.4 to 0.6 eV too large, while wide-gap BN's ionisation energy was 1.5 eV too small."}, "notes": ["The layers touch through hydrogen atoms and may be held by hydrogen bonds, which hold none of the crystals in our tests.", "A layer's two faces differ, and the crystal's layers all point one way, so the free layer's energy includes that of the field across it, which the crystal lacks.", "The layer is polar, so its ionisation energies and affinities are for its lower face and then its upper one, by the heights in its structure.", "The layer's values leave out spin–orbit coupling.", "The shortest contact between the crystal's layers is H–O.", "The layer was relaxed with about 14 Å of vacuum between its images, keeping its symmetry, and wasn't tested for distortions or unstable vibrations. Its cell is converged to about 0.3% by its stress, with any steps made between relaxations in fixed cells.", "The space group and the ground state are the bulk crystal's, as are the sizes of the errors in the later notes, though their warnings about the method hold for the layer too.", "The remaining notes are on the crystal's structure and ground state.", "The gap in r²SCAN+rVV10 is typically 20 to 30% too narrow, by our tests."], "caution": "Some of these results are doubtful; see the notes after them.", "values": {"exfoliation_energy_meV_per_Å2": null, "exfoliation_energy_without_relaxing_the_layer_meV_per_Å2": 254.6, "layer_band_gap_eV": null, "layer_spacing_in_the_crystal_Å": 5.45, "shortest_contact_between_layers_Å": 1.68}, "structure": {"free_layer": {"layer_group_in_its_standard_setting": "pba2", "cell": {"a": 9.263, "b": 9.589, "gamma": 90.0}, "columns": ["element", "x", "y", "height_Å"], "atoms": [["K", 0.0, 0.0, -2.505], ["K", 0.5, 0.5, -2.505], ["Al", 0.0978, 0.3583, 0.179], ["Al", 0.4022, 0.8583, 0.179], ["Al", 0.5978, 0.1417, 0.179], ["Al", 0.9022, 0.6417, 0.179], ["H", 0.1991, 0.0108, 1.12], ["H", 0.3009, 0.5108, 1.12], ["H", 0.6991, 0.4892, 1.12], ["H", 0.8009, 0.9892, 1.12], ["H", 0.0984, 0.769, 1.319], ["H", 0.4016, 0.269, 1.319], ["H", 0.5984, 0.731, 1.319], ["H", 0.9016, 0.231, 1.319], ["H", 0.0429, 0.1484, 1.77], ["H", 0.4571, 0.6484, 1.77], ["H", 0.5429, 0.3516, 1.77], ["H", 0.9571, 0.8516, 1.77], ["H", 0.0, 0.5, 2.086], ["H", 0.5, 0.0, 2.086], ["H", 0.236, 0.0669, 2.505], ["H", 0.264, 0.5669, 2.505], ["H", 0.736, 0.4331, 2.505], ["H", 0.764, 0.9331, 2.505], ["P", 0.2, 0.6443, -0.95], ["P", 0.3, 0.1443, -0.95], ["P", 0.7, 0.8557, -0.95], ["P", 0.8, 0.3557, -0.95], ["O", 0.2196, 0.1736, -2.192], ["O", 0.2804, 0.6736, -2.192], ["O", 0.7196, 0.3264, -2.192], ["O", 0.7804, 0.8264, -2.192], ["O", 0.0359, 0.6735, -1.027], ["O", 0.4641, 0.1735, -1.027], ["O", 0.5359, 0.8265, -1.027], ["O", 0.9641, 0.3265, -1.027], ["O", 0.2219, 0.49, -0.46], ["O", 0.2781, 0.99, -0.46], ["O", 0.7219, 0.01, -0.46], ["O", 0.7781, 0.51, -0.46], ["O", 0.2429, 0.2341, 0.277], ["O", 0.2571, 0.7341, 0.277], ["O", 0.7429, 0.2659, 0.277], ["O", 0.7571, 0.7659, 0.277], ["O", 0.0, 0.5, 1.13], ["O", 0.5, 0.0, 1.13], ["O", 0.0034, 0.2416, 1.581], ["O", 0.4966, 0.7416, 1.581], ["O", 0.5034, 0.2584, 1.581], ["O", 0.9966, 0.7584, 1.581], ["O", 0.1666, 0.0082, 2.06], ["O", 0.3334, 0.5082, 2.06], ["O", 0.6666, 0.4918, 2.06], ["O", 0.8334, 0.9918, 2.06]], "relaxed_in": "r²SCAN+rVV10"}, "bulk_crystal": {"cell": {"a": 9.239, "b": 9.784, "c": 5.455}, "sites": [["K", "2a", 0, 0, -0.0121], ["Al", "4c", 0.143, 0.3916, 0.0412], ["H", "2b", 0, 0.5, 0.3631], ["H", "4c", 0.0153, 0.7354, 0.3512], ["H", "4c", 0.1501, 0.2217, 0.3891], ["H", "4c", 0.2091, 0.8759, 0.4342], ["H", "4c", 0.2381, 0.5325, 0.4114], ["P", "4c", 0.1466, 0.6744, 0.7867], ["O", "2b", 0, 0.5, 0.1868], ["O", "4c", 0.0195, 0.3294, 0.8025], ["O", "4c", 0.0753, 0.2425, 0.2644], ["O", "4c", 0.1854, 0.7045, 0.5169], ["O", "4c", 0.2141, 0.5361, 0.8564], ["O", "4c", 0.202, 0.7867, 0.9573], ["O", "4c", 0.2288, 0.9519, 0.3199]], "relaxed_in": "r²SCAN+rVV10", "starting_structure": "a calculated one from the Materials Project"}}, "ground_state": {"method": "r²SCAN+rVV10", "program": "dft", "energy_above_hull_meV_per_atom": 0, "magnetic_order": "none"}, "notes_on_the_results": {"notes": ["As the free layer relaxes it breaks or forms bonds (K–O goes from 2.82 to 4.82 Å), so it's no longer the crystal's layer. So the relaxed layer's figures are unreliable, and none is given as a value. Its structure is given as its runs left it.", "The layer changes its shape when it's freed, with atoms moving by up to 2.4 Å.", "In the search for a better stacking of the layers, at least one stacking formed or broke a bond as its atoms relaxed, and is counted as it was before that.", "Where the edges lie is less sure than the gap, since other valleys may come close.", "The layer's gap in HSE06 isn't given, since that is set up only for a layer with a gap of its own whose two faces' vacuum levels differ by under 0.5 eV.", "The free layer's field may be why its gap is narrower than the crystal's. Its two edges would then lie towards opposite faces, and light might be only weakly absorbed between them. Neither was calculated."]}, "run_times": {"this_property": ["r²SCAN+rVV10 single point, 11 runs (54 atoms): from 11 s to 27 s (both of those: 45 k-points) on 16 vCPUs (AMD EPYC), summing to 3.1 min.", "r²SCAN+rVV10 relaxation in a fixed cell, 6 runs (54 atoms): from 27 s (9 k-points, cell with vacuum, 7 steps) to 2.0 min (45 k-points, 23 steps) on 16 vCPUs (AMD EPYC), summing to 5.8 min.", "r²SCAN+rVV10 single point with band energies, 2 runs (54 atoms, 9 k-points, cell with vacuum): 23 s (bands at 8 k-points) and 48 s (bands at 28 k-points) on 16 vCPUs (AMD EPYC).", "Together these used 2.7 vCPU-hours."]}}